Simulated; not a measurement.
{"formula": "Sc2S3", "space_group": "Fddd", "property": "surface energy and band edges", "of": {"face": "(1 0 3)", "termination": "Sc2S3, with Sc2S3 at 2.61 Å beneath it as cut"}, "method": {"name": "r²SCAN on a slab, with HSE06 for the band edges that are marked so", "program": "dft", "known_error": "In our tests on ten faces, ionisation energies were on average 0.4 eV off in HSE06 and 0.8 in r²SCAN, and up to 1.1 and 1.7 too low (MgO), and seven faces' affinities 0.3 and 0.4 eV off on average, and up to 0.9 and 1.2; the surface energy is untested."}, "notes": ["The cut breaks 9.8 Sc–S (2.57 to 2.61 Å) bonds per nm², for the two new faces together.", "The slab is bare and stoichiometric. A learned potential (PET-OMat) chose its cut and starting positions, from which r²SCAN relaxed it, with its middle held. A reconstruction may have been missed.", "The remaining notes are on the crystal's structure and ground state.", "The gap in r²SCAN is typically 20 to 30% too narrow, by our tests."], "structure": {"origin_choice": 2, "cell": {"a": 7.413, "b": 10.42, "c": 22.12}, "sites": [["Sc", "16g", 0.125, 0.125, 0.0414], ["Sc", "16g", 0.125, 0.125, 0.3774], ["S", "16e", 0.3653, 0.125, 0.125], ["S", "32h", 0.1166, 0.3702, 0.2056]], "relaxed_in": "r²SCAN", "starting_structure": "a calculated one from the Materials Project", "slab": {"atoms": 120, "thickness_A": 15.7, "surface_cell": {"a": 10.42, "b": 15.68, "gamma": 90.0}}}, "values": {"surface_energy_J_per_m2": 0.57, "ionisation_energy_eV": 5.82, "electron_affinity_eV": 4.44, "ionisation_energy_hse06_eV": 6.13, "electron_affinity_hse06_eV": 4.14, "gap_at_face_eV": 1.38, "tensile_surface_stress_averaged_over_directions_N_per_m": 0.9, "outer_atoms_move_out_from_slab_middle_A": {"S": {"least": -0.04, "greatest": 0.27}, "Sc": -0.15}}, "ground_state": {"method": "r²SCAN", "program": "dft", "energy_above_hull_meV_per_atom": 0, "magnetic_order": "none"}, "run_times": {"this_property": ["The learned potential PET-OMat, first guess at the structure, which DFT may not use (20 atoms): 11 s on 4 vCPUs (AMD EPYC).", "The learned potential PET-OMat, screening and relaxations of candidate slabs, 3 runs (at most 128 atoms): from 27 s (1 face) to 5.7 min (15 faces) on 16 vCPUs, summing to 7.3 min.", "r²SCAN relaxation in a fixed cell, 6 runs (cell with vacuum): from 35 s (40 atoms, 6 k-points, 3 steps) to 7.5 min (120 atoms, 4 k-points, 4 steps) on 16 vCPUs, summing to 17 min.", "r²SCAN single point, 6 runs (cell with vacuum): from 16 s (40 atoms, 16 k-points) to 91 s (120 atoms, 4 k-points) on 16 vCPUs, summing to 3.6 min.", "r²SCAN single point, 6 runs: from 9 s (20 atoms, 4 k-points, cell with vacuum) to 37 s (40 atoms, 4 k-points, cell with vacuum) on 4 vCPUs (AMD EPYC), summing to 2.0 min.", "r²SCAN single point with band energies, 3 runs (cell with vacuum): from 52 s (60 atoms, 6 k-points, bands at 17 k-points) to 10 min (120 atoms, 4 k-points, bands at 12 k-points) on 16 vCPUs, summing to 12 min.", "r²SCAN single point with band energies, 2 runs (20 atoms, bands at 1 k-point): 9 s (25 k-points) and 15 s (48 k-points) on 4 vCPUs (AMD EPYC).", "HSE06 single point, 2 runs: 18 min (20 atoms, 48 k-points) and 91 min (80 atoms, 2 k-points, cell with vacuum) on 32 vCPUs.", "HSE06 single point, 2 runs (4 k-points, cell with vacuum): 66 s (20 atoms) and 8.7 min (40 atoms) on 16 vCPUs.", "Together these used 71 vCPU-hours.", "These runs were for 3 cuts of its faces together."]}}